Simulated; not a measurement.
{"formula": "NbPt3", "space_group": "Pmmn", "property": "Raman spectrum", "method": {"name": "harmonic modes at Γ, from force constants by perturbation theory in r²SCAN", "program": "The DFT code, with our own scripts for the modes and their symmetries", "known_error": "In our tests on 8 metals, half of 23 measured Raman lines were met within 2.1%, but three were 13 to 15% off."}, "notes": ["The lines' areas aren't calculated.", "The k-points can move a metal's low modes far: in our tests a denser mesh raised one by half in one metal, and made a large imaginary one real in another.", "The values leave out spin–orbit coupling."], "caution": "Some of these results are doubtful; see the notes after them.", "structure": {"origin_choice": 2, "cell": {"a": 4.59, "b": 5.566, "c": 4.899}, "sites": [["Nb", "2a", 0.25, 0.25, 0.1582], ["Pt", "2b", 0.25, 0.75, 0.1592], ["Pt", "4e", 0.25, 0.5001, 0.665]], "relaxed_in": "r²SCAN", "starting_structure": "a calculated one from the Materials Project"}, "values": {"lines_allowed_by_symmetry": 12, "strongest_line_cm-1": null, "strongest_line_percent_of_area": null, "strongest_line_efficiency_1e-9_per_cm_per_sr": null, "total_efficiency_1e-9_per_cm_per_sr": null, "lines": [{"frequency_cm-1": 84, "symmetry": "B3g", "kinetic_energy_and_motion": "Pt 100%"}, {"frequency_cm-1": 92, "symmetry": "B2g", "kinetic_energy_and_motion": "Pt 93%"}, {"frequency_cm-1": 94, "symmetry": "Ag", "kinetic_energy_and_motion": "Pt 100%"}, {"frequency_cm-1": 108, "symmetry": "B3g", "kinetic_energy_and_motion": "Pt 95%"}, {"frequency_cm-1": 132, "symmetry": "B2g", "kinetic_energy_and_motion": "Pt 68%, Nb 32%"}, {"frequency_cm-1": 140, "symmetry": "B1g", "kinetic_energy_and_motion": "Pt 100%"}, {"frequency_cm-1": 141, "symmetry": "B3g", "kinetic_energy_and_motion": "Pt 78%, Nb 22%"}, {"frequency_cm-1": 144, "symmetry": "Ag", "kinetic_energy_and_motion": "Pt 63%, Nb 37%"}, {"frequency_cm-1": 156, "symmetry": "Ag", "kinetic_energy_and_motion": "Pt 100%"}, {"frequency_cm-1": 181, "symmetry": "B3g", "kinetic_energy_and_motion": "Nb 73%, Pt 27%"}, {"frequency_cm-1": 182, "symmetry": "Ag", "kinetic_energy_and_motion": "Nb 63%, Pt 37%"}, {"frequency_cm-1": 191, "symmetry": "B2g", "kinetic_energy_and_motion": "Nb 61%, Pt 39%"}], "optical_modes_by_where_symmetry_allows_them": {"Raman": "4Ag + B1g + 3B2g + 4B3g", "infrared": "3B1u + 3B2u + 2B3u", "neither Raman nor infrared": "Au"}}, "ground_state": {"method": "r²SCAN", "program": "dft", "energy_above_hull_meV_per_atom": 0, "magnetic_order": "none"}, "notes_on_the_results": {"notes": ["In r²SCAN the crystal has no gap, so any laser would be in resonance.", "A separate calculation of its harmonic spectrum, by frozen waves, found no imaginary mode at its own wavevectors."]}, "run_times": {"this_property": ["r²SCAN DFPT Γ-point phonons with their ground state (8 atoms, 720 k-points): 7.2 min on 16 vCPUs (AMD EPYC)."]}}